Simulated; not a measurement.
{"formula": "KAgMnBr4", "space_group": "P2_1/m", "property": "orbital make-up of the electronic states", "method": {"name": "r²SCAN+U+rVV10 (U = 1.7 eV on Mn), with Löwdin's projections of the states", "program": "our DFT code", "known_error": "In our tests on eleven compounds of Cr to Ni, VASP's U, which acts on other orbitals than our DFT code's, gave the d states 1 to 9 points more of the valence edge, in one made the lowest empty state another band's, and moved the d states' centre up by up to 0.4 eV and the anion's p down by up to 0.6 in the five where those were compared, while another choice of orbitals often changes a share by 10 to 60% of itself."}, "notes": ["Our DFT code projects the states on free atoms' orbitals, made orthogonal by Löwdin's method, and our own script averages over energy, so counts and shares are approximate.", "A shell's centre is the mean energy of the middle 80% of its filled states, over all its element's atoms, and its marks are the means around their 10% and 90% points. Its count includes its share of the bonds, so a formally empty shell has one too.", "Energies are from the valence-band top, and states are counted down to −12 eV, or −17 for K 3p and Br 4p. A shell may have gaps between its marks, so its centre is a mean and needn't be a level. Weight in a distant band can pull a mark far out, and the centre too.", "The U lowers the filled states of the shell that it acts on and raises the empty ones, so these figures depend on its size.", "The shares of the highest filled and the lowest empty state are means over any states that are degenerate with them. Those within 0.3 eV can differ, since a flatter band nearby can outweigh that state.", "These states are calculated without spin–orbit coupling, which would split Br 4p.", "The remaining notes are on the crystal's structure and ground state.", "In our tests on five chlorides and bromides, the gap in r²SCAN with a U was up to 1.5 eV too narrow.", "r²SCAN+U+rVV10 can choose the wrong magnetic order, or give one to a crystal that really has none."], "caution": "Some of these results are doubtful; see the notes after them.", "structure": {"cell": {"a": 6.545, "b": 7.396, "c": 8.855, "beta": 104.01}, "sites": [["K", "2e", 0.2162, 0.25, 0.0522], ["Ag", "2e", 0.1729, 0.25, 0.5274], ["Mn", "2e", 0.7652, 0.25, 0.6717], ["Br", "2e", 0.513, 0.25, 0.4118], ["Br", "2e", 0.6303, 0.25, 0.9099], ["Br", "4f", 0.0407, -0.0012, 0.7211]], "relaxed_in": "r²SCAN+U+rVV10 (U = 1.7 eV on Mn)", "starting_structure": "a calculated one from the Alexandria database"}, "values": {"filled_shells": {"K 3p": {"electrons_per_atom": 6.0, "centre_eV": -12.8, "lower_mark_eV": -12.9, "upper_mark_eV": -12.7}, "Ag 4d": {"electrons_per_atom": 9.9, "centre_eV": -2.11, "lower_mark_eV": -3.3, "upper_mark_eV": -0.6}, "Mn 3d": {"electrons_per_atom": 5.2, "centre_eV": -3.29, "lower_mark_eV": -4.1, "upper_mark_eV": -1.1}, "Br 4p": {"electrons_per_atom": 5.6, "centre_eV": -2.07, "lower_mark_eV": -3.8, "upper_mark_eV": -0.6}}, "shares_within_0.3_eV_of_the_valence_band_top_percent": {"Br 4p": 66, "Ag 4d": 27, "Mn 3d": 5, "the rest": 1}, "shares_within_0.3_eV_of_the_conduction_band_bottom_percent": {"Br 4p": 11, "Mn 3d": 4, "the rest": 85}, "shares_of_the_highest_filled_state_percent": {"Br 4p": 69, "Ag 4d": 27, "Mn 3d": 4, "the rest": 1}, "shares_of_the_lowest_empty_state_percent": {"Br 4p": 8, "Mn 3d": 2, "the rest": 90}}, "ground_state": {"method": "r²SCAN+U+rVV10", "program": "our DFT code", "energy_above_hull_meV_per_atom": 70, "magnetic_order": "antiferromagnetic"}, "notes_on_the_results": {"notes": ["The highest energy at which K 3p holds most of the states is −12.71 eV, and the next band begins 8.20 eV above that.", "The rest of the states lies in shells that aren't named, such as most elements' outer s, or in no orbital, as between the atoms. At the conduction-band bottom it is so large that the named shells are a poor description. Most metals' empty p shells aren't projected on, so their neighbours' counts and shares take in part of that weight."]}, "run_times": {"this_property": ["Our DFT code, r²SCAN+U+rVV10 single point with density of states (14 atoms, 48 k-points, 504-point k-mesh for the density of states, spin-polarised): 90 s on 16 vCPUs (AMD EPYC)."]}}